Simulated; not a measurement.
{"formula": "Ti2NbFe9", "space_group": "R-3m", "property": "orbital make-up of the electronic states", "method": {"name": "r²SCAN, with Löwdin's projections of the states", "program": "our DFT code", "known_error": "In our tests on 61 crystals, our DFT code and VASP agreed within 0.05 eV on a centre and 1 point on a share nine times in ten, but another choice of orbitals often changes a share by 10 to 60% of itself, and typically moves a centre by 0.1 eV, or by 0.3 for an early metal's d and 0.7 for a metal's p."}, "notes": ["Our DFT code projects the states on free atoms' orbitals, made orthogonal by Löwdin's method, and our own script averages over energy, so counts and shares are approximate.", "A shell's centre is the mean energy of the middle 80% of its filled states, over all its element's atoms, and its marks are the means around their 10% and 90% points. Its count includes its share of the bonds, so a formally empty shell has one too.", "Energies are from the Fermi level, and states are counted down to −12 eV, or −17 for Ti 3d and Nb 4d. A shell may have gaps between its marks, so its centre is a mean and needn't be a level. Weight in a distant band can pull a mark far out, and the centre too.", "Densities of states are of both spins, and are converged to about 5%, except beside narrow peaks and in dips. Those at the Fermi level are averaged over about 0.1 eV, so beside a steep edge they take in its tail.", "The rest of the states lies in shells that aren't named, such as most elements' outer s, or in no orbital, as between the atoms. Most metals' empty p shells aren't projected on, so their neighbours' counts and shares take in part of that weight.", "The remaining notes are on the crystal's structure and ground state.", "r²SCAN puts the magnetic metals Cr, Fe and Co too low in energy beside many of their compounds, so one that has been made can seem unstable, most of all where that element is among its competing phases.", "r²SCAN can give a metal moments that are too large, or that the real one lacks, and can choose the wrong order."], "values": {"filled_shells": {"Ti 3d": {"electrons_per_atom": 2.9, "centre_eV": -2.04, "lower_mark_eV": -4.1, "upper_mark_eV": -0.7}, "Nb 4d": {"electrons_per_atom": 4.3, "centre_eV": -2.6, "lower_mark_eV": -4.8, "upper_mark_eV": -0.7}, "Fe 3d": {"electrons_per_atom": 6.8, "centre_eV": -2.67, "lower_mark_eV": -4.6, "upper_mark_eV": -1.0}}, "states_at_the_fermi_level_per_eV_per_atom": 0.56, "mean_states_per_eV_per_atom_in_ranges_from_the_fermi_level": {"−1.5 to 0 eV": 1.03, "−0.3 to 0 eV": 0.42, "0 to 0.3 eV": 0.81, "0 to 1.5 eV": 1.05}, "shares_at_the_fermi_level_percent": {"Fe 3d": 53, "Nb 4d": 17, "Ti 3d": 13, "the rest": 16}, "states_at_the_fermi_level_per_eV_per_atom_of_its_element": {"Ti 3d": 0.44, "Nb 4d": 1.15, "Fe 3d": 0.39}}, "structure": {"cell": {"a": 4.819, "c": 23.567}, "sites": [["Ti", "6c", 0, 0, 0.1425], ["Nb", "3a", 0, 0, 0], ["Fe", "3b", 0, 0, 0.5], ["Fe", "6c", 0, 0, 0.333], ["Fe", "18h", 0.1653, 0.8347, 0.2484]], "relaxed_in": "r²SCAN", "starting_structure": "a calculated one from the Alexandria database"}, "ground_state": {"method": "r²SCAN", "program": "our DFT code", "energy_above_hull_meV_per_atom": 83, "magnetic_order": "ferrimagnetic"}, "notes_on_the_results": {"notes": ["Within 1.5 eV of the Fermi level the density of states, per eV and atom and averaged over about 0.1 eV, is highest (1.91) at −1.30 eV. Within 1.5 eV of the Fermi level it is lowest (0.41) at −0.20 eV."]}, "run_times": {"this_property": ["Our DFT code, r²SCAN single point with density of states (12 atoms, 9×9×9 k-mesh, 16×16×16 k-mesh for the density of states, spin-polarised): 99 s on 16 vCPUs (Intel Xeon)."]}}